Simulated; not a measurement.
{"film": "TaN", "face": "ε-TaN(10-11)", "precursor": "Ta(CH3)3Cl2", "co_reactants": ["NH3"], "about": "A calculated cycle of thermal atomic layer deposition (ALD), in growth on one face of the film itself, so it says nothing of nucleation on another material. Its values are calculated, and use a measurement only where they say so. The precursor and the process may never have been tried, and volatility wasn't calculated. * marks an adsorbed species, (g) a gas and (s) a solid. Formulas show which atoms are joined, and no multiple bonds.", "caveat": "In rev-vdW-DF2's tests of this slab with Cl, CO and an adatom, a finer k-mesh than the energies' moved an energy of adsorption by up to 0.02 eV (0.7%), a wider cell (where the site was the same) by 0.006 eV (0.3%), and more held layers by 0.03 eV (1.1%), where the percentages are of those energies' mean size. Vibrations are taken on a rigid slab, so by the reduced mass the stretch of a bond to one of its N, other than H's, can be a quarter or more too low. The film is taken to be this form of the crystal, though it may grow in another, or be amorphous.", "series": ["Thermal ALD on ε-TaN(10-11) with NH3, in which the metal's precursor changes", "Thermal ALD on ε-TaN(10-11) from Ta(CH3)3Cl2, in which the co-reactant changes", "Thermal ALD from Ta(CH3)3Cl2 and NH3, in which the film or its face changes"], "conditions": "Ta(CH3)3Cl2 at 10 Pa for 2 s, then NH3 at 100 Pa for 10 s, each followed by 5 s in vacuum.", "method": {"slab": "The slab was cut from the crystal at rev-vdW-DF2's lattice (a = 5.210, c = 2.913 Å), and is 9.2 Å thick, with its lowest 58% of atoms held and N outermost. In rev-vdW-DF2 it had the lowest surface energy of 12 endings with the film's own formula, of 4 low-index faces that aren't polar, each in its smallest cell.", "dft": "Plane-wave PAW DFT in our DFT code. Each adsorbed fragment and each step was calculated alone on a slab about 11 to 14 Å wide. Learned potentials proposed poses and paths, and rev-vdW-DF2 gave the structures and the adsorbates' harmonic vibrations. r²SCAN+rVV10, optB88-vdW and RPBE are single points on those. optB88-vdW is close kin to rev-vdW-DF2, so their agreement shows little. RPBE has no dispersion, and can leave a molecule unbound on those structures, which acts as a false barrier to its landing, so its kinetics means little for bulky precursors.", "network": "The steps were listed by rule: the loss of each ligand, the scissions of small fragments, chosen transfers of H and of ligands, and the ways to volatile products. A step outside that list may be faster. A metal complex or silane that any of our cycles doses is taken only in the pose in which it lands, even where a step makes it on the face. Some have a form that is lower by 0.2 to about 2 eV, so such a step can be far too slow. No step here joins C* to C2*, which can matter. On a nitride the metal can also take one NH3, or a fragment of it, which may have fewer H as ligands leave. It keeps that while its other ligands leave in one assumed order. The metal and its N then join a nitride as at a kink, bare or with one adsorbed O, or in the further run with one halogen, and nitrides can grow in every run. No N bridges two adsorbed metal atoms, and the slab's own N can be bonded to, but leaves only by way of the solid. An amine or a hydrazine gives the metal N only by breaking on the face. For crowding, species with only N, H and the metal count as a co-reactant's, whichever reactant brought their N.", "rates": "Harmonic transition-state theory, on the adsorbates' own modes less a saddle's lowest, with those under 50 cm⁻¹ raised to that, and ideal gases with their full entropy. There's no tunnelling, and equivalent paths count once. Diffusion and a molecule's landing in its adsorbed state are assumed to have no barrier. An atom joins or leaves a solid, with no barrier, as a bare adatom. On a flat face a lone one usually lies well above the solid, so the last ligand may leave more easily at a real step or island. A metal atom can also do so with one of the face's O, as at a kink, and in a further run with one halogen. Either can give etching, which may or may not be real. Where DFT's layers of a compound film's own elements, or of Al or Zn, gather into islands, atoms also pass straight between those and the solids, which can speed etching as well as growth, though a step's values are a lone adatom's. Other atoms first have to leave theirs.", "simulation": "Our own mean-field rate equations, with 15 sites a nm² and nothing fitted to measurements, ran from the clean face for up to 100 cycles. Residues can go on building up for thousands, so even a growth that isn't marked as still changing may later fall, or stop. By-products never return, one with a metal, Si or B but no C or H leaves no faster than its vapour pressure in that functional allows (where it isn't also a reactant, and the calculated solids and 100 Pa of O2 can make it up; RPBE's is often many powers of ten above the others', and can give false etching), and the face keeps its structure. In a cycle, residues stay on top and block the face, and a solid that their chemical potentials favour is only noted. The precursor was also run by itself, on the steps that all its cycles on this face share, and once more with its metal's carbides, nitrides, oxides and phosphides free to grow and one atomic layer of the film within reach. Any carbon of its own can also become graphite, with no barrier, in a third such run, and in no other. In those three its own O, and its N except on a nitride, are crowded as its other fragments are. No other solid has a surface of its own, so the model can miss the growth of an oxide that ends a real window. The cycles ended sooner only where they repeated exactly, or were very slow to integrate. Any others are marked as still changing if their deposit varied by over 5% plus 0.005 atoms a nm² in the last 30, unless they swing. A swing's mean can depend on the time steps. The metal and each calculated compound of the film's two elements can grow, with no barrier to nucleation or to mixing, though a bare metal atom reaches a compound only through its pure solid, and one atomic layer of the earlier film can react in each cycle, or in the whole of a reactant's run by itself. Many windows rest on that depth. Bare foreign adatoms that are under 1e-20 a site name no solid, unless the face also holds islands of them, or bare carbon chains.", "crowding": "A fragment's binding weakens as in DFT's layers of it, or of one with the same two or more atoms other than H, and steeply beyond the densest, which a small cell can make too sharp for a large ligand. Any other, and NH3, is raised by the layer's spreading pressure times its van der Waals footprint, and if it's volatile by at most its binding. Any attraction in DFT's layers is left out, unless single atoms gather into islands. A gas with a calculated vapour pressure counts as volatile above 1e-4 Pa, a sharp switch that can itself start or stop the growth. Only this cycle's own layers lend their curves, so another cycle on this face may crowd the same fragment differently. A molecule that may lie on top of the layer takes almost no room, so one that evaporates slowly can pile up past a layer. A metal complex's saddle is raised as its reactants are, and any other by the mean of its two sides. There are no hydrogen bonds between unlike species, so NH3 and H2O are hindered too much. In 5678 of our rev-vdW-DF2 calculations of a fragment or a saddle in a layer of another, made after this rule was chosen, the mean rise was 0.52 eV, and 0.80 eV by this rule, whose mean error was 0.50 eV (77% of the rises' mean size). 40% of those layers were of O, CO, Cl or F, and 75% on pure metals. A full layer can jam, since a step's products need their whole size in it, which can give a false lack of growth. Growth can be very sensitive to those sizes: making one residue 7% smaller cut one cycle's a hundredfold, and giving fragments that differ only in H their own sizes, in place of one, moved some onsets by over 200 K, in several functionals alike. The model also assumes that H crowds only H, that bare metal atoms crowd only each other, that a co-reactant's own O, N, halogen, Si, B, Al or Zn species crowd only each other (but for O beside a halide or oxide precursor), and that all the rest crowd each other. In DFT's layers those groups do crowd each other. The assumption stands in for a real layer's defects and for reactions on top of it, so the groups' amounts can add up to more than a real face holds. One further run has a single group."}, "checks_against_measurements": ["This model missed our pass mark against published processes (70% of each outcome right, and temperatures within 50 K, better than guessing their median and 75% in order). So did an earlier version, whose cases guided its changes. It ran at its own doses, on flat faces, and is fitted to no case, but wasn't built blind to any. Growth counted, self-limited or not, at any temperature that the paper tried, unless one foreign solid stayed favoured. The figures are rev-vdW-DF2's. Its new cases are too few for a pass. Of 6 processes that grew the metal, it grew it in 3, but all of those are just old cases with one more dose. In 6 that grew an oxide or a nitride, it grew no metal, but nothing else either. For 7 precursors, its temperatures of decomposition were a mean 219 K from the published ones (42% of the absolute temperature; +162 K with its sign), or 120 K (23%; +40 K) if their carbon can become graphite, against 85 K for guessing their median. Many of the published ones are only upper bounds, and one is disputed. On the old cases, which are no test of the changes, it grew the metal in 19 of the 24 that did (RPBE in 4, and rev-vdW-DF2 in 2 if every adsorbate crowds every other), and wrongly in 3 of the 11 that didn't. It was off by 78 K (16%; +58 K) in 18 lowest reported temperatures of growth, against 47 K for guessing, and by 267 K (50%; +255 K) in 8 of decomposition, or 126 K (24%; +37 K) with graphite, against 86 K. Temperatures outside 50 to 650 °C count as those ends, and without graphite 9 of the 15 precursors didn't decompose below 650 °C. Most of the processes that grew the metal burn the ligands of Ru, Rh or Ir, and none confirms the model's growth from a chloride, or of a silicide or an aluminide.", "The model also missed our pass mark on published processes for Co, Cu, Ni, Pt, W and four nitrides, with no silicide or aluminide among them. They were listed beforehand, but the model was then changed after runs on closely related cycles, and a few weren't calculated. In rev-vdW-DF2 it grew the metal in 13 of 15 that did (7 if every adsorbate crowds every other, and 4 in RPBE), though two of those were only a Cu precursor's own decomposition. The count stayed at 13 until more of nitrogen's steps were added, which made it 14, but that came after these results had been seen, so the gain is no test. It grew the metal in just 2 of 12 more that had been set aside as poorer tests. It grew a conducting nitride in 2 of 10 that did, and only from 450 °C. Of 28 that gave an oxide, another nitride or nothing, it wrongly grew the conductor in 11 (4 with that crowding), and nothing in 14. With O₂ or O₃ as the only co-reactant, all 12 processes of Co, Cu, Ni and W really gave oxides, but it gave the metal in 7. It was off by a mean 122 K (23% of the absolute temperature; +89 K with its sign) in 11 lowest reported temperatures of growth, most of all on the nitrides, against 79 K for guessing their median. In 11 temperatures of decomposition, many only bounds and none on Cu or Ni, it was off by 264 K (51%; +264 K), or 135 K (26%; +84 K) with graphite, against 66 K. Those figures count as 650 °C the 2 that didn't grow below that, and the 7 that didn't decompose (1 with graphite).", "Against the tabulated enthalpies of 26 whole reactions of 12 precursors (halides, carbonyls and RuO₄), for each molecule of precursor, the mean absolute error was 1.57 eV (47% of the mean size) in rev-vdW-DF2, 1.59 (47%) in r²SCAN+rVV10, 1.94 (57%) in optB88-vdW and 1.76 (52%) in RPBE. Every one was too far uphill in every method, so the methods' spread doesn't show this error. VASP repeated three of them in all but RPBE, and was a further 0.05 to 0.36 eV uphill (2% to 13% of the error). In rev-vdW-DF2, 93 differences between them of over 0.3 eV (5.1 on average) were 15% off, and 95% had the right sign. So rev-vdW-DF2 missed our pass mark (0.5 eV and 15%). For 3 that burn two precursors' ligands, the mean absolute error was 5.53 eV (8.9% of the mean size) in rev-vdW-DF2, 4.46 (7.1%) in r²SCAN+rVV10, 5.67 (9.1%) in optB88-vdW and 4.88 (7.8%) in RPBE. So rev-vdW-DF2 missed our pass mark (the same).", "Against 15 barriers of small molecules on Ru, Rh, Ir and NiAl, derived from measurements (three are those of functionals that match molecular beams, one of them RPBE), the mean absolute error was 0.41 eV (46% of the mean size) in rev-vdW-DF2, 0.50 (55%) in r²SCAN+rVV10, 0.35 (39%) in optB88-vdW and 0.16 (18%) in RPBE. On average rev-vdW-DF2 put the 7 from the gas 0.56 eV (77%) too low, the 5 splittings on the surface 0.29 eV (31%) too low and the 3 recombinations 0.28 eV (22%) too high. In rev-vdW-DF2, 29 differences between them of over 0.2 eV (0.87 on average) were 58% off, and 86% had the right sign. So rev-vdW-DF2 missed our pass mark (0.2 eV and 25%, with differences under 50% off and 85% right in sign). RPBE met it. Trends between faces are barely tested. No measured case had a halogen, a precursor or a large ligand, or was on Mo or a silicide.", "Against 9 binding energies of H, O and small molecules on Ru, Rh and Ir, derived from measurements, the mean absolute error was 0.33 eV (29% of the mean size) in rev-vdW-DF2, 0.49 (43%) in r²SCAN+rVV10, 0.33 (29%) in optB88-vdW and 0.29 (25%) in RPBE. In rev-vdW-DF2, all of them were too strong. RPBE's error is mostly that of NH₃ and two alkanes, which it binds too weakly or not at all. In rev-vdW-DF2, 7 differences between them of over 0.2 eV (0.61 on average) were 25% off, and 100% had the right sign. So rev-vdW-DF2 missed our pass mark (0.2 eV and 25%, with differences under 50% off and 85% right in sign). Trends between faces are barely tested. No measured case had a halogen, a precursor or a large ligand, or was on Mo or a compound."], "this_network": {"fragments": 80, "steps": {"with a saddle": 144, "with no saddle on their lowest proposed path": 5, "with an estimated top": 16, "dropped, since a fragment of theirs falls apart by itself": 3}, "layers": 13}, "how_steps_are_given": "Each functional's list is the reaction energy and the barrier (electronic, in eV), and log10 of the rate constant per second at 200, 300 and 400 °C. All are for the bare face, and count from reactants that lie apart, so crowding changes them. A rate is the constant times each reactant's coverage, and a landing's is for one site at its dose's pressure. The bonds and the prefactor are rev-vdW-DF2's, and the prefactor goes with the electronic barrier at 300 °C. The lists of fastest steps rank only scissions, chosen transfers and desorption, and not additions or most other reverse steps, which may be faster.", "cycle": {"simulation": "rev-vdW-DF2's at 300 °C", "outcome": "self-limited growth, off the film's composition, with solid C favoured", "its last cycle's balance for each Ta atom, to two figures, without traces but with side reactions, which an endless supply of gas can make huge": "Ta(CH3)3Cl2(g) + 560 NH3(g) → 0.24 Ta3N5(s) + 0.013 Ta4N5(s) + 0.042 Ta5N6(s) + 1.2 C2H2(g) + 830 H2(g) + 280 N2(g) + 0.53 CH4(g) + 2 HCl(g)", "doubt": "For its gases to leave at 300 °C, the model's crowding has to weaken their binding: HCl's by at least 1.5 eV and C2H2's by at least 1.5 eV. On a real face they may stay, or react in another way.", "route": "One closed route along that cycle's net flows, for one unit of Ta3N5. Others run beside it, so its net reaction needn't be the balance.", "net": {"reaction": "3 Ta(CH3)3Cl2(g) + 5 NH3(g) → Ta3N5(s) + 9/2 C2H2(g) + 27/2 H2(g) + 6 HCl(g)", "electronic energy, and free energy at 200, 300 and 400 °C with each gas at 1 bar, in eV": {"rev-vdW-DF2": [12.52, 0.77, -1.0, -2.81], "r²SCAN+rVV10": [14.25, 2.5, 0.73, -1.08], "optB88-vdW": [12.11, 0.36, -1.41, -3.22], "RPBE": [14.2, 2.45, 0.68, -1.13]}, "agreement": "The functionals disagree on the sign at 300 °C, where they differ by up to 2.14 eV, or 224% of its mean size."}, "doses": [{"dose": "Ta(CH3)3Cl2", "sum": "3 Ta(CH3)3Cl2(g) + 18/5 N* → 3/5 Ta5N6(s) + 3/2 H2(g) + 6 HCl(g) + 9 CH2*", "steps": [{"step": "Ta(CH3)3Cl2(g) → Ta(CH3)3Cl2*", "times": "3", "rev-vdW-DF2": [-3.46, 0.0, 3.7, 3.6, 3.6], "r²SCAN+rVV10": [-3.8, 0.0, 3.7, 3.6, 3.6], "optB88-vdW": [-3.51, 0.0, 3.7, 3.6, 3.6], "RPBE": [-1.54, 0.0, 3.7, 3.6, 3.6]}, {"step": "Ta(CH3)3Cl2* → Ta(CH3)2Cl2* + CH3*", "times": "3", "note": "In DFT further bonds parted beyond its top.", "rev-vdW-DF2": [-1.11, 0.09, 12.2, 12.4, 12.5], "r²SCAN+rVV10": [-1.2, 0.03, 12.8, 12.8, 12.9], "optB88-vdW": [-1.08, 0.02, 12.9, 12.9, 12.9], "RPBE": [-1.01, 0.0, 13.0, 13.1, 13.1], "bonds_at_the_saddle": "Ta–C 2.99 Å", "log10_prefactor": 13.1}, {"step": "Ta(CH3)2Cl2* → Ta(CH3)Cl2* + CH3*", "times": "3", "rev-vdW-DF2": [-0.59, 0.33, 10.8, 11.4, 11.8], "r²SCAN+rVV10": [-0.65, 0.33, 10.8, 11.4, 11.8], "optB88-vdW": [-0.69, 0.25, 11.7, 12.1, 12.4], "RPBE": [-0.92, 0.17, 12.5, 12.8, 13.0], "bonds_at_the_saddle": "Ta–C 3.09 Å", "log10_prefactor": 14.3}, {"step": "Ta(CH3)Cl2* + N* → Ta(CH3)NCl2*", "times": "3", "rev-vdW-DF2": [-0.78, 0.38, 7.6, 8.4, 8.9], "r²SCAN+rVV10": [-0.8, 0.48, 6.5, 7.5, 8.1], "optB88-vdW": [-0.77, 0.42, 7.2, 8.0, 8.6], "RPBE": [-0.75, 0.47, 6.7, 7.6, 8.2], "bonds_at_the_saddle": "Ta–N 3.41 Å", "log10_prefactor": 11.7}, {"step": "Ta(CH3)NCl2* → TaNCl2* + CH3*", "times": "3", "rev-vdW-DF2": [-0.52, 0.49, 7.5, 8.4, 9.0], "r²SCAN+rVV10": [-0.59, 0.59, 6.4, 7.5, 8.2], "optB88-vdW": [-0.55, 0.56, 6.8, 7.8, 8.5], "RPBE": [-0.6, 0.69, 5.4, 6.7, 7.5], "bonds_at_the_saddle": "Ta–C 3.19 Å", "log10_prefactor": 12.7}, {"step": "TaNCl2* → TaNCl* + Cl*", "times": "3", "note": "Its lowest proposed path had no saddle. Any further barrier is the height of a pose on that path over the lowest one.", "rev-vdW-DF2": [-0.12, 9.0, 9.6, 10.1], "r²SCAN+rVV10": [-0.09, 0.42, 8.2, 9.0, 9.5], "optB88-vdW": [-0.06, 0.39, 8.5, 9.2, 9.7], "RPBE": [-0.1, 0.43, 8.1, 8.9, 9.5], "log10_prefactor": 12.7}, {"step": "TaNCl* → TaN* + Cl*", "times": "3", "rev-vdW-DF2": [0.15, 0.54, 6.5, 7.5, 8.2], "r²SCAN+rVV10": [0.17, 0.54, 6.5, 7.5, 8.2], "optB88-vdW": [0.07, 0.46, 7.4, 8.3, 8.9], "RPBE": [0.31, 0.61, 5.7, 6.9, 7.7], "bonds_at_the_saddle": "Ta–Cl 3.21 Å", "log10_prefactor": 12.3}, {"step": "TaN* → TaN(s), as at a kink, with no saddle by assumption", "times": "3", "reaction_energy_eV": {"rev-vdW-DF2": -1.39, "r²SCAN+rVV10": -1.53, "optB88-vdW": -1.29, "RPBE": -1.14}}, {"step": "5 TaN(s) + N* → Ta5N6(s)", "times": "3/5", "reaction_energy_eV": {"rev-vdW-DF2": 0.7, "r²SCAN+rVV10": 0.81, "optB88-vdW": 0.7, "RPBE": 0.83}}, {"step": "CH3* → CH2* + H*", "times": "9", "rev-vdW-DF2": [-0.65, 0.55, 7.3, 8.1, 8.7], "r²SCAN+rVV10": [-0.64, 0.57, 7.0, 7.9, 8.5], "optB88-vdW": [-0.59, 0.62, 6.5, 7.5, 8.2], "RPBE": [-0.4, 0.72, 5.5, 6.6, 7.4], "bonds_at_the_saddle": "C–H 1.47 Å", "log10_prefactor": 12.9}, {"step": "Cl* + H* → HCl(g)", "times": "6", "note": "No minimum was found for HCl*, whose pieces stand for it.", "rev-vdW-DF2": [3.45, 3.45, -20.7, -14.4, -10.0], "r²SCAN+rVV10": [3.73, 3.73, -23.7, -16.8, -12.0], "optB88-vdW": [3.53, 3.53, -21.5, -15.0, -10.5], "RPBE": [2.86, 2.86, -14.4, -9.2, -5.5], "log10_prefactor": 16.0}, {"step": "2 H* → H2(g)", "times": "3/2", "note": "No minimum was found for H2*, whose pieces stand for it.", "rev-vdW-DF2": [1.92, 1.92, -4.5, -1.0, 1.4], "r²SCAN+rVV10": [2.09, 2.09, -6.3, -2.5, 0.2], "optB88-vdW": [1.9, 1.9, -4.3, -0.9, 1.6], "RPBE": [1.61, 1.61, -1.2, 1.7, 3.8], "log10_prefactor": 15.9}]}, {"dose": "NH3", "sum": "3/5 Ta5N6(s) + 5 NH3(g) + 9 CH2* → Ta3N5(s) + 9/2 C2H2(g) + 12 H2(g) + 18/5 N*", "steps": [{"step": "NH3(g) → NH3*", "times": "5", "rev-vdW-DF2": [-1.69, 0.0, 5.3, 5.2, 5.2], "r²SCAN+rVV10": [-1.84, 0.0, 5.3, 5.2, 5.2], "optB88-vdW": [-1.72, 0.0, 5.3, 5.2, 5.2], "RPBE": [-1.22, 0.0, 5.3, 5.2, 5.2]}, {"step": "CH2* → CH* + H*", "times": "9/2", "rev-vdW-DF2": [-0.75, 0.37, 9.6, 10.2, 10.6], "r²SCAN+rVV10": [-0.84, 0.37, 9.6, 10.2, 10.6], "optB88-vdW": [-0.77, 0.36, 9.7, 10.3, 10.7], "RPBE": [-0.71, 0.38, 9.5, 10.1, 10.6], "bonds_at_the_saddle": "C–H 1.66 Å", "log10_prefactor": 13.5}, {"step": "CH2* + CH* → CH2CH*", "times": "9/2", "rev-vdW-DF2": [0.55, 1.72, -5.7, -2.4, -0.1], "r²SCAN+rVV10": [0.57, 1.85, -7.1, -3.6, -1.1], "optB88-vdW": [0.64, 1.67, -5.2, -2.0, 0.2], "RPBE": [0.74, 1.65, -4.9, -1.8, 0.4], "bonds_at_the_saddle": "C–C 2.55 Å", "log10_prefactor": 12.7}, {"step": "CH2CH* → C2H2* + H*", "times": "9/2", "rev-vdW-DF2": [-0.9, 0.38, 9.9, 10.6, 11.0], "r²SCAN+rVV10": [-0.91, 0.44, 9.3, 10.0, 10.6], "optB88-vdW": [-0.94, 0.33, 10.5, 11.0, 11.4], "RPBE": [-0.94, 0.32, 10.6, 11.1, 11.5], "bonds_at_the_saddle": "C–H 1.74 Å", "log10_prefactor": 13.9}, {"step": "C2H2* → C2H2(g)", "times": "9/2", "rev-vdW-DF2": [3.64, 3.64, -21.1, -14.5, -9.8], "r²SCAN+rVV10": [3.97, 3.97, -24.6, -17.4, -12.3], "optB88-vdW": [3.6, 3.6, -20.7, -14.1, -9.5], "RPBE": [2.92, 2.92, -13.5, -8.1, -4.4], "log10_prefactor": 17.5}, {"step": "NH3* + NH* → 2 NH2*", "times": "5", "rev-vdW-DF2": [-0.59, 0.72, 5.4, 6.5, 7.2], "r²SCAN+rVV10": [-0.64, 0.74, 5.2, 6.3, 7.1], "optB88-vdW": [-0.6, 0.77, 4.8, 6.0, 6.9], "RPBE": [-0.49, 0.88, 3.7, 5.1, 6.1], "bonds_at_the_saddle": "N–H 1.34 Å, H–N 1.35 Å", "log10_prefactor": 12.8}, {"step": "NH2* → NH* + H*", "times": "10", "rev-vdW-DF2": [-0.64, 1.0, 4.3, 5.8, 6.9], "r²SCAN+rVV10": [-0.66, 1.03, 3.9, 5.5, 6.7], "optB88-vdW": [-0.66, 1.06, 3.6, 5.3, 6.5], "RPBE": [-0.55, 1.1, 3.2, 4.9, 6.2], "bonds_at_the_saddle": "N–H 1.44 Å", "log10_prefactor": 14.6}, {"step": "NH* → H* + N*", "times": "5", "rev-vdW-DF2": [-0.04, 1.58, -2.6, 0.1, 2.0], "r²SCAN+rVV10": [-0.03, 1.64, -3.1, -0.3, 1.6], "optB88-vdW": [-0.07, 1.62, -3.0, -0.2, 1.8], "RPBE": [-0.02, 1.62, -2.9, -0.2, 1.8], "bonds_at_the_saddle": "N–H 1.46 Å", "log10_prefactor": 14.1}, {"step": "3/7 Ta5N6(s) + N* → 5/7 Ta3N5(s)", "times": "7/5", "reaction_energy_eV": {"rev-vdW-DF2": 0.91, "r²SCAN+rVV10": 0.68, "optB88-vdW": 0.7, "RPBE": 0.57}}, {"step": "2 H* → H2(g)", "times": "12", "values": "as above"}]}]}, "competing_reactions": {"fastest_steps_of_each_reactant_and_ligand": {"Ta(CH3)3Cl2*": [{"step": "Ta(CH3)3Cl2* → Ta(CH3)3Cl* + Cl*, with no saddle by assumption", "note": "Many starts of Ta(CH3)3Cl2* fell apart as they relaxed on the learned potential PET-MAD, so the simulation lets it split and rejoin with no saddle, beside any path that has one. DFT didn't test that.", "reaction_energy_eV": {"rev-vdW-DF2": -1.34, "r²SCAN+rVV10": -1.46, "optB88-vdW": -1.36, "RPBE": -1.46}}, {"step": "Ta(CH3)3Cl2* → Ta(CH3)2Cl2* + CH3*", "values": "as above"}, {"step": "Ta(CH3)3Cl2* → Ta(CH3)3Cl* + Cl*", "rev-vdW-DF2": [-1.34, 0.24, 10.4, 10.8, 11.1], "r²SCAN+rVV10": [-1.46, 0.23, 10.5, 10.9, 11.2], "optB88-vdW": [-1.36, 0.21, 10.7, 11.1, 11.4], "RPBE": [-1.46, 0.2, 10.8, 11.2, 11.4], "bonds_at_the_saddle": "Ta–Cl 2.92 Å", "log10_prefactor": 13.0}, {"step": "Ta(CH3)3Cl2* → Ta(CH3)3Cl2(g)", "rev-vdW-DF2": [3.46, 3.46, -15.9, -9.6, -5.3], "r²SCAN+rVV10": [3.8, 3.8, -19.5, -12.6, -7.7], "optB88-vdW": [3.51, 3.51, -16.5, -10.1, -5.6], "RPBE": [1.54, 1.54, 4.5, 7.2, 9.1], "log10_prefactor": 20.8}], "NH3*": [{"step": "NH3* + N* → NH2* + NH*", "rev-vdW-DF2": [-1.19, 0.25, 10.9, 11.1, 11.2], "r²SCAN+rVV10": [-1.27, 0.26, 10.7, 11.0, 11.1], "optB88-vdW": [-1.19, 0.29, 10.4, 10.7, 10.9], "RPBE": [-1.02, 0.39, 9.4, 9.8, 10.2], "bonds_at_the_saddle": "N–H 1.34 Å, N–H 1.34 Å", "log10_prefactor": 13.2}, {"step": "NH3* + NH* → 2 NH2*", "values": "as above"}, {"step": "NH3* → NH2* + H*", "rev-vdW-DF2": [-1.23, 0.82, 5.1, 6.3, 7.1], "r²SCAN+rVV10": [-1.3, 0.83, 4.9, 6.1, 7.0], "optB88-vdW": [-1.26, 0.85, 4.7, 6.0, 6.9], "RPBE": [-1.04, 0.94, 3.7, 5.2, 6.2], "bonds_at_the_saddle": "N–H 1.40 Å", "log10_prefactor": 13.4}, {"step": "NH3* → NH3(g)", "rev-vdW-DF2": [1.69, 1.69, -1.3, 1.6, 3.6], "r²SCAN+rVV10": [1.84, 1.84, -3.0, 0.2, 2.5], "optB88-vdW": [1.72, 1.72, -1.6, 1.3, 3.4], "RPBE": [1.22, 1.22, 3.7, 5.7, 7.1], "log10_prefactor": 16.4}], "CH3*": [{"step": "CH3* → CH2* + H*", "values": "as above"}, {"step": "CH3* → CH3(g)", "rev-vdW-DF2": [2.75, 2.75, -12.4, -7.5, -4.1], "r²SCAN+rVV10": [2.74, 2.74, -12.2, -7.4, -4.0], "optB88-vdW": [2.77, 2.77, -12.6, -7.7, -4.2], "RPBE": [2.31, 2.31, -7.7, -3.7, -0.8], "log10_prefactor": 16.7}]}, "the_precursor_alone": {"about": "One dose and purge of the precursor on the clean face at 400 °C, in rev-vdW-DF2's simulation.", "gases_given_off_less_taken_up_per_nm2": {"H2(g)": 32, "C2H2(g)": 11, "Ta(CH3)3Cl2(g)": -9.7, "TaCl5(g)": 3.8, "CH4(g)": 0.25, "C2H4(g)": 0.19, "HCl(g)": 0.12}, "left_on_each_nm2": {"C2*": 3.6, "H*": 0.15}, "doubt": "For its gases to leave at 400 °C, the model's crowding has to weaken their binding: C2H2's by at least 1.2 eV and TaCl5's by at least 1.6 eV. On a real face they may stay, or react in another way.", "one_of_its_routes": "3/5 TaN(s) + Ta(CH3)3Cl2(g) → 3/5 Ta2N(s) + 2/5 TaCl5(g) + 3/2 C2H2(g) + 3 H2(g)", "steps": [{"step": "Ta(CH3)3Cl2(g) → Ta(CH3)3Cl2*", "values": "as above"}, {"step": "Ta(CH3)3Cl2* → Ta(CH3)2Cl2* + CH3*", "values": "as above"}, {"step": "Ta(CH3)2Cl2* → Ta(CH3)Cl2* + CH3*", "values": "as above"}, {"step": "Ta(CH3)Cl2* → Ta(CH3)Cl* + Cl*", "rev-vdW-DF2": [-0.55, 0.18, 9.9, 10.3, 10.6], "r²SCAN+rVV10": [-0.51, 0.26, 9.1, 9.6, 10.0], "optB88-vdW": [-0.51, 0.22, 9.5, 9.9, 10.3], "RPBE": [-0.56, 0.29, 8.8, 9.4, 9.8], "bonds_at_the_saddle": "Ta–Cl 3.21 Å", "log10_prefactor": 11.9}, {"step": "Ta(CH3)Cl* → TaCl* + CH3*", "rev-vdW-DF2": [0.09, 0.63, 6.8, 7.9, 8.7], "r²SCAN+rVV10": [0.06, 0.59, 7.3, 8.3, 9.0], "optB88-vdW": [0.02, 0.6, 7.1, 8.2, 8.9], "RPBE": [-0.03, 0.69, 6.2, 7.4, 8.3], "bonds_at_the_saddle": "Ta–C 3.04 Å", "log10_prefactor": 13.5}, {"step": "TaCl* → Ta* + Cl*", "times": "3/5", "rev-vdW-DF2": [0.49, 0.74, 4.4, 5.8, 6.8], "r²SCAN+rVV10": [0.55, 0.79, 3.9, 5.3, 6.4], "optB88-vdW": [0.49, 0.73, 4.6, 5.9, 6.9], "RPBE": [0.77, 0.92, 2.5, 4.2, 5.4], "bonds_at_the_saddle": "Ta–Cl 3.13 Å", "log10_prefactor": 12.3}, {"step": "TaCl* + Cl* → TaCl2*", "times": "2/5", "rev-vdW-DF2": [0.27, 0.49, 7.2, 8.1, 8.7], "r²SCAN+rVV10": [0.28, 0.47, 7.4, 8.3, 8.9], "optB88-vdW": [0.3, 0.51, 7.0, 7.9, 8.6], "RPBE": [0.3, 0.58, 6.2, 7.3, 8.1], "bonds_at_the_saddle": "Ta–Cl 3.07 Å", "log10_prefactor": 12.4}, {"step": "TaCl2* + Cl* → TaCl3*", "times": "2/5", "rev-vdW-DF2": [0.51, 0.76, 4.4, 5.8, 6.8], "r²SCAN+rVV10": [0.54, 0.82, 3.8, 5.3, 6.4], "optB88-vdW": [0.47, 0.75, 4.5, 5.9, 6.9], "RPBE": [0.56, 0.86, 3.4, 5.0, 6.1], "bonds_at_the_saddle": "Ta–Cl 3.25 Å", "log10_prefactor": 12.5}, {"step": "TaCl3* + Cl* → TaCl4*", "times": "2/5", "rev-vdW-DF2": [0.67, 0.86, 3.0, 4.6, 5.7], "r²SCAN+rVV10": [0.73, 0.95, 2.1, 3.8, 5.0], "optB88-vdW": [0.72, 0.91, 2.5, 4.2, 5.4], "RPBE": [0.79, 0.95, 2.0, 3.8, 5.0], "bonds_at_the_saddle": "Ta–Cl 3.22 Å", "log10_prefactor": 12.2}, {"step": "TaCl4* + Cl* → TaCl5*, with no saddle by assumption", "times": "2/5", "note": "Many starts of TaCl5* fell apart as they relaxed on the learned potential PET-MAD, so the simulation lets it split and rejoin with no saddle, beside any path that has one. DFT didn't test that.", "reaction_energy_eV": {"rev-vdW-DF2": 1.78, "r²SCAN+rVV10": 1.93, "optB88-vdW": 1.76, "RPBE": 1.73}}, {"step": "TaCl5* → TaCl5(g)", "times": "2/5", "rev-vdW-DF2": [4.15, 4.15, -25.9, -18.3, -13.1], "r²SCAN+rVV10": [4.55, 4.55, -30.1, -21.8, -16.1], "optB88-vdW": [4.25, 4.25, -26.9, -19.2, -13.8], "RPBE": [2.21, 2.21, -5.2, -1.3, 1.4], "log10_prefactor": 18.2}, {"step": "CH3* → CH2* + H*", "times": "3", "values": "as above"}, {"step": "CH2* → CH* + H*", "times": "3/2", "values": "as above"}, {"step": "CH2* + CH* → CH2CH*", "times": "3/2", "values": "as above"}, {"step": "CH2CH* → C2H2* + H*", "times": "3/2", "values": "as above"}, {"step": "C2H2* → C2H2(g)", "times": "3/2", "values": "as above"}, {"step": "2 H* → H2(g)", "times": "3", "values": "as above"}, {"step": "Ta* → Ta(s)", "times": "3/5", "reaction_energy_eV": {"rev-vdW-DF2": -1.59, "r²SCAN+rVV10": -1.78, "optB88-vdW": -1.56, "RPBE": -1.72}}, {"step": "2 TaN(s) → Ta2N(s) + N*", "times": "3/10", "reaction_energy_eV": {"rev-vdW-DF2": 0.68, "r²SCAN+rVV10": 0.75, "optB88-vdW": 0.69, "RPBE": 0.36}}, {"step": "4/5 Ta(s) + N* → 1/5 Ta4N5(s)", "times": "3/4", "reaction_energy_eV": {"rev-vdW-DF2": -0.67, "r²SCAN+rVV10": -0.7, "optB88-vdW": -0.65, "RPBE": -0.39}}, {"step": "1/3 Ta4N5(s) → 2/3 Ta2N(s) + N*", "times": "9/20", "reaction_energy_eV": {"rev-vdW-DF2": 0.13, "r²SCAN+rVV10": 0.13, "optB88-vdW": 0.16, "RPBE": -0.11}}]}, "by_thermodynamics": {"about": "Each reactant's most favourable overall reaction by itself or with the film, whatever its rate, among the calculated solids and this network's gases, by rev-vdW-DF2's free energy at 300 °C.", "Ta(CH3)3Cl2": {"reaction": "Ta(CH3)3Cl2(g) → 3/5 TaC(s) + 3/20 C(s) + 2/5 TaCl5(g) + 9/4 CH4(g)", "electronic energy, and free energy at 200, 300 and 400 °C with each gas at 1 bar, in eV": {"rev-vdW-DF2": [-2.52, -3.25, -3.4, -3.54], "r²SCAN+rVV10": [-2.43, -3.16, -3.31, -3.45], "optB88-vdW": [-2.39, -3.12, -3.26, -3.4], "RPBE": [-2.28, -3.01, -3.16, -3.29]}, "agreement": "The functionals agree on the sign at 300 °C, where they differ by up to 0.24 eV, or 7% of its mean size."}, "NH3": {"reaction": "5 TaN(s) + NH3(g) → Ta5N6(s) + 3/2 H2(g)", "electronic energy, and free energy at 200, 300 and 400 °C with each gas at 1 bar, in eV": {"rev-vdW-DF2": [-0.01, -0.57, -0.62, -0.67], "r²SCAN+rVV10": [0.12, -0.44, -0.49, -0.54], "optB88-vdW": [-0.15, -0.71, -0.76, -0.81], "RPBE": [0.42, -0.15, -0.19, -0.25]}, "agreement": "The functionals agree on the sign at 300 °C, where they differ by up to 0.57 eV, or 111% of its mean size."}}, "decomposition_in_the_gas": {"method": "Single points in Gaussian bases in our DFT code, on PBE0-D3(BJ) structures, for the single steps that a search with the learned potential OrbMol-v2 found likeliest. Saddles have transition-state theory's rates, and bonds that break without one a ceiling, from rejoining at every collision. The rates are for 10 Pa of the vapour in 100 Pa of N2, and are forward ones alone, so less is lost where the products rejoin. Surfaces, chains and routes of several steps aren't counted, and can be far faster. Against 5 measured rates of silanes' and aluminium alkyls' eliminations at high pressure, the rates were off by a mean factor of 18.1 in ωB97M-V, 19.8 in PBE0-D3(BJ) and 86.0 in r²SCAN-D4. As free-energy barriers, in ωB97M-V, 8 differences between them of over 0.2 eV (0.68 on average) were 29% off, and 100% had the right sign. So ωB97M-V missed our pass mark (tenfold, with differences under 50% off and 85% right in sign). No transition metal's rate was checked, nor the slowing at low pressure. These rates aren't in the simulation.", "Ta(CH3)3Cl2": {"fastest_at_400_°C": "Ta(CH3)3Cl2 → Ta(CH2)(CH3)Cl2 + CH4", "doubts": ["The total lacks Ta(CH3)3Cl2 → Ta(CH3)Cl2 + C2H6, which has no rate but may be faster."], "log10 of the calculated channels' forward rate per second at 200, 300 and 400 °C": {"ωB97M-V": [-5.2, -1.8, 0.7], "PBE0-D3(BJ)": [-3.7, -0.6, 1.6], "r²SCAN-D4": [-3.6, -0.5, 1.7], "ωB97M(2)": [-4.0, -0.9, 1.4], "CCSD(T)": [-3.5, -0.4, 1.7]}}, "NH3": {"fastest_at_400_°C": "NH3 → NH2 + H", "log10 of a ceiling on the calculated channels' forward rate per second at 200, 300 and 400 °C": {"ωB97M-V": [-38.2, -29.6, -23.6], "PBE0-D3(BJ)": [-36.8, -28.6, -22.7], "r²SCAN-D4": [-36.3, -28.1, -22.3], "ωB97M(2)": [-38.4, -29.8, -23.8], "CCSD(T)": [-37.9, -29.4, -23.5]}}}}, "simulated_growth": {"about": "Simulated every 25 °C. Growth is the metal's atoms a nm² in the last cycle, and counts from 0.15. It's unlimited, as in chemical vapour deposition, if it's over 30 or if a dose of the precursor by itself still deposits over a quarter as much after 200 to 1,900 s of it, on the shared steps, which lack any traps or routes that this cycle's add. That deposit may then still be changing, by tenfold or more. What one reactant deposits otherwise is named at about that share, and etching is a net loss of the metal. Such rates assume an endless supply of gas. Self-limited growth needn't be saturated, since the cycle may clear the residues that stop a reactant by itself. A window is where growth is self-limited, the metal's share of the deposit is within 9 at.% of the film's, the precursor doesn't go on depositing with its residues, and no foreign solid is named. One is named only if it's favoured at the end of every dose (in unlimited growth, of the precursor's), among the elements and the incomplete set of compounds, nearly all binary, that were calculated. The face also has to hold over one atom a nm² of each of its foreign elements, even if only in whole ligands, so a solid may be favoured within a window too. Of several, the one that gains most for each of its atoms is named, though another may be more stable. All four functionals put every checked deposition from a halide, a carbonyl or RuO4 too far uphill, by about half of its enthalpy's mean size, so a lack of growth, or etching, may be false even where they agree.", "doubt": "On a nitride the model has only some of the states through which a real cycle may run, and the metal has to lose its halogens and organic ligands before it joins the film. That can decide the outcome, so a lack of growth may be false. In rev-vdW-DF2 a deposit of another composition grows at 300 °C, which doesn't count as the film. At 300 °C the solids gain 1.5 N for each Ta. Any metal from the precursor by itself grows at this compound face's rates, though it would soon cover the face, so such growth may be false. The precursor's carbon has no sink in the model's main runs, so any that stays shuts the face, and limits the growth by assumption. A lack of deposition by the precursor alone, or a window's upper end, is therefore no sign that it's stable. In the other limit, if its carbon can also become graphite with no barrier, which may be too easy, the precursor alone first goes on depositing at 300 °C in rev-vdW-DF2. Only bare C atoms and chains become graphite, so any other fragments can jam the face, and delay that by over 100 K. Growth counts as self-limited at 450 to 650 °C in rev-vdW-DF2; 500 to 650 °C in r²SCAN+rVV10; 425 to 650 °C in optB88-vdW, though it's unlimited at a lower temperature. Only thresholds tell the two apart, so it may still rise in step with the dose. In rev-vdW-DF2 at 325 to 400 °C a dose converts or removes nearly all of the main solid in the one layer within reach, so with a deeper reach it might go on.", "rev-vdW-DF2": {"outcomes": {"50 to 275 °C": "no growth of TaN, with solid C favoured", "300 °C": "self-limited growth, off the film's composition, with solid C favoured", "325 to 400 °C": "unlimited growth, with solid C favoured; a dose converts or removes nearly all of the main solid within reach, so the amounts may depend on that assumed depth", "425 °C": "unlimited growth, with solid C favoured; the precursor by itself deposits more if its residues can form Ta2C", "450 to 475 °C": "self-limited growth, with solid C favoured; a dose converts or removes nearly all of the main solid within reach, so the amounts may depend on that assumed depth; the precursor by itself deposits more if its residues can form Ta2C", "500 °C": "self-limited growth, with solid C favoured; a dose converts or removes nearly all of the main solid within reach, so the amounts may depend on that assumed depth; the precursor by itself deposits more if its residues can form TaC", "525 to 550 °C": "self-limited growth, with solid C favoured; a dose converts or removes nearly all of the main solid within reach, so the amounts may depend on that assumed depth", "575 to 650 °C": "self-limited growth; a dose converts or removes nearly all of the main solid within reach, so the amounts may depend on that assumed depth"}, "°C": [100, 150, 200, 250, 300, 350, 400], "Ta in a cycle": [0, 0, 0, 0.011, 0.25, 0.66, 1.1], "N in a cycle": [0, 0, 0, 0.019, 0.38, 0.8, 1.2], "Ta from the precursor alone, with no sink for its carbon": [0, 0, 0, 0, 0.039, 0.46, 0.88], "Ta from the precursor alone, if its residues can form solids, and its carbon graphite, with no barrier": [0, 0, 0, 0, 0.46, 1.5, 7.1], "C left in broken ligands by its first dose": [5.3, 6.2, 8.6, 9.3, 9.2, 7.9, 7.2], "at_275_°C_where_the_cycles_give_no_growth": {"left_on_each_nm2": {"CH2*": 8.7, "H*": 3.7, "NH*": 2.8, "N*": 0.8}, "most_limiting_step": "CH3* + H* → CH4*, in the dose and purge of NH3. Its barrier on the bare face is 1.14 eV. Made ten times faster both ways, it raises the growth a few cycles later from 0.064 to 0.21, the most of 34 tried that pile up no residue. Over the last 20 of 200 more cycles the mean growth is 0.23 with that haste, and 0.064 without."}}, "r²SCAN+rVV10": {"outcomes": {"50 °C": "no growth of TaN", "75 to 300 °C": "no growth of TaN, with solid C favoured", "325 to 350 °C": "self-limited growth, off the film's composition, with solid C favoured", "375 to 400 °C": "unlimited growth, off the film's composition, with solid C favoured", "425 °C": "unlimited growth, with solid C favoured", "450 °C": "unlimited growth, with solid C favoured; a dose converts or removes nearly all of the main solid within reach, so the amounts may depend on that assumed depth", "475 °C": "unlimited growth, with solid C favoured; the precursor by itself deposits more if its residues can form Ta2C", "500 to 550 °C": "self-limited growth, with solid C favoured; a dose converts or removes nearly all of the main solid within reach, so the amounts may depend on that assumed depth; the precursor by itself deposits more if its residues can form Ta2C", "575 °C": "self-limited growth, with solid C favoured; a dose converts or removes nearly all of the main solid within reach, so the amounts may depend on that assumed depth", "600 to 650 °C": "self-limited growth; a dose converts or removes nearly all of the main solid within reach, so the amounts may depend on that assumed depth"}, "°C": [100, 150, 200, 250, 300, 350, 400], "Ta in a cycle": [0, 0, 0, 0, 0.12, 0.56, 0.64], "N in a cycle": [0.018, 0, 0, 0, 0.2, 0.91, 0.98], "Ta from the precursor alone, with no sink for its carbon": [0.0097, 0, 0, 0, 0, 0.066, 0.45], "Ta from the precursor alone, if its residues can form solids, and its carbon graphite, with no barrier": [0.0097, 0, 0, 0, 0, 0.85, 1.5], "still_changing_in_the_last_cycle": "50 °C", "C left in broken ligands by its first dose": [5.2, 5.7, 6.8, 9.1, 9.3, 9.1, 7.8], "at_300_°C_where_the_cycles_give_no_growth": {"left_on_each_nm2": {"CH2*": 8.0, "H*": 3.8, "NH*": 3.3, "N*": 0.91}, "most_limiting_step": "CH3* + H* → CH4*, in the dose and purge of NH3. Its barrier on the bare face is 1.20 eV. Made ten times faster both ways, it raises the growth a few cycles later from 0.12 to 0.38, the most of 34 tried that pile up no residue. Over the last 20 of 200 more cycles the mean growth is 0.39 with that haste, and 0.12 without."}}, "optB88-vdW": {"outcomes": {"50 °C": "no growth of TaN", "75 to 275 °C": "no growth of TaN, with solid C favoured", "300 to 400 °C": "unlimited growth, off the film's composition, with solid C favoured", "425 °C": "self-limited growth, with solid C favoured; a dose converts or removes nearly all of the main solid within reach, so the amounts may depend on that assumed depth; the precursor by itself deposits more if its residues can form TaC", "450 to 500 °C": "self-limited growth, with solid C favoured; a dose converts or removes nearly all of the main solid within reach, so the amounts may depend on that assumed depth; the precursor by itself deposits more if its residues can form Ta2C", "525 to 550 °C": "self-limited growth, with solid C favoured; a dose converts or removes nearly all of the main solid within reach, so the amounts may depend on that assumed depth", "575 to 650 °C": "self-limited growth; a dose converts or removes nearly all of the main solid within reach, so the amounts may depend on that assumed depth"}, "°C": [100, 150, 200, 250, 300, 350, 400], "Ta in a cycle": [0, 0, 0, 0, 0.25, 0.24, 0.23], "N in a cycle": [0.044, 0, 0, 0, 0.41, 0.39, 0.34], "Ta from the precursor alone, with no sink for its carbon": [0, 0, 0, 0, 0.094, 0.28, 0.26], "Ta from the precursor alone, if its residues can form solids, and its carbon graphite, with no barrier": [0, 0, 0, 0, 1.1, 2.0, 18], "C left in broken ligands by its first dose": [5.4, 6.4, 8.1, 9.3, 8.9, 7.4, 7.2], "at_275_°C_where_the_cycles_give_no_growth": {"left_on_each_nm2": {"CH2*": 7.5, "NH*": 4.7, "H*": 3.6, "C2*": 0.55}, "most_limiting_step": "CH2* + CH* → CH2CH*, in the dose and purge of NH3. Its barrier on the bare face is 1.67 eV. Made ten times faster both ways, it raises the growth a few cycles later from 0.095 to 0.31, the most of 34 tried that pile up no residue. Over the last 20 of 200 more cycles the mean growth is 0.24 with that haste, and 0.095 without."}}, "RPBE": {"outcomes": {"50 to 450 °C": "no growth of TaN, with solid C favoured", "475 °C": "no growth of TaN", "500 °C": "no growth of TaN, with solid C favoured", "525 to 650 °C": "no growth of TaN; a dose converts or removes nearly all of the main solid within reach, so the amounts may depend on that assumed depth"}, "°C": [100, 150, 200, 250, 300, 350, 400], "Ta in a cycle": [0, 0, 0, 0, 0.0068, 0.0074, 0.017], "N in a cycle": [0, 0.0081, 0, 0, 0.011, 0.012, 0.028], "Ta from the precursor alone, with no sink for its carbon": [0.01, 0, 0, 0, 0, 0.0052, 0.011], "Ta from the precursor alone, if its residues can form solids, and its carbon graphite, with no barrier": [0.01, 0, 0, 0, 0, 0.034, 0.11], "still_changing_in_the_last_cycle": "200 and 400 to 500 °C", "C left in broken ligands by its first dose": [4.1, 3.0, 2.6, 2.4, 2.3, 2.3, 2.3], "at_400_°C_where_the_cycles_give_no_growth": {"left_on_each_nm2": {"N*": 3.6, "C2*": 1.9, "CH*": 1.5, "Cl*": 0.085}, "most_limiting_step": "The face is still slowly filling with C, of which the doses remove less than they bring."}}, "rev-vdW-DF2, if every adsorbate crowds every other": {"50 to 125 °C": "no growth of TaN", "150 to 375 °C": "no growth of TaN, with solid C favoured", "400 °C": "unlimited growth, with solid C favoured", "425 °C": "unlimited growth, with solid C favoured; a dose converts or removes nearly all of the main solid within reach, so the amounts may depend on that assumed depth", "450 to 475 °C": "self-limited growth, with solid C favoured; a dose converts or removes nearly all of the main solid within reach, so the amounts may depend on that assumed depth", "500 to 525 °C": "self-limited growth, off the film's composition, with solid C favoured; the precursor by itself deposits more if its residues can form TaC", "550 to 650 °C": "no growth of TaN, with solid C favoured; the precursor by itself deposits more if its residues can form TaC"}, "rev-vdW-DF2, if a metal atom can join or leave the film with one halogen, as at a kink": {"50 to 275 °C": "no growth of TaN, with solid C favoured", "300 °C": "self-limited growth, off the film's composition, with solid C favoured", "325 to 400 °C": "unlimited growth, with solid C favoured; a dose converts or removes nearly all of the main solid within reach, so the amounts may depend on that assumed depth", "425 °C": "unlimited growth, with solid C favoured; a dose converts or removes nearly all of the main solid within reach, so the amounts may depend on that assumed depth; the precursor by itself deposits more if its residues can form Ta2C", "450 to 475 °C": "self-limited growth, with solid C favoured; a dose converts or removes nearly all of the main solid within reach, so the amounts may depend on that assumed depth; the precursor by itself deposits more if its residues can form Ta2C", "500 °C": "self-limited growth, with solid C favoured; a dose converts or removes nearly all of the main solid within reach, so the amounts may depend on that assumed depth; the precursor by itself deposits more if its residues can form TaC", "525 to 550 °C": "self-limited growth, with solid C favoured; a dose converts or removes nearly all of the main solid within reach, so the amounts may depend on that assumed depth", "575 to 650 °C": "self-limited growth; a dose converts or removes nearly all of the main solid within reach, so the amounts may depend on that assumed depth"}}, "one_simulated_cycle": {"about": "Cycle 43 of rev-vdW-DF2's simulation at 300 °C, on each nm². Only the largest amounts are given.", "doses": [{"dose": "Ta(CH3)3Cl2", "gases_given_off_less_taken_up": {"H2(g)": 0.74, "HCl(g)": 0.43, "N2(g)": 0.28, "Ta(CH3)3Cl2(g)": -0.25, "C2H2(g)": 0.073, "CH4(g)": 0.0052}, "left_after_its_purge": {"CH2*": 6.8, "N*": 3.5, "H*": 2.5, "C2*": 1.2, "Cl*": 0.1, "NH*": 0.085}, "change_in_solids": {"Ta3N5(s)": -0.61, "Ta5N6(s)": 0.38, "Ta4N5(s)": 0.036, "TaN(s)": 0.021}}, {"dose": "NH3", "gases_given_off_less_taken_up": {"H2(g)": 200, "NH3(g)": -140, "N2(g)": 68, "C2H2(g)": 0.23, "CH4(g)": 0.13, "HCl(g)": 0.066}, "left_after_its_purge": {"CH2*": 6.1, "H*": 3.6, "N*": 3.4, "C2*": 1.2, "NH*": 0.26}, "change_in_solids": {"Ta3N5(s)": 0.67, "Ta5N6(s)": -0.37, "Ta4N5(s)": -0.033, "TaN(s)": -0.021}}]}, "simulated_window_up_to_400_°C": {"rev-vdW-DF2": "none", "r²SCAN+rVV10": "none", "optB88-vdW": "none", "RPBE": "none", "agreement": "No functional has one.", "rev-vdW-DF2, if every adsorbate crowds every other": "none", "rev-vdW-DF2, if a metal atom can join or leave the film with one halogen, as at a kink": "none", "self-limited growth, without the window's other conditions": {"rev-vdW-DF2": "300 °C", "r²SCAN+rVV10": "325 to 350 °C", "optB88-vdW": "none", "RPBE": "none"}}}